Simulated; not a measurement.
{"formula": "TaNb2AlB8", "space_group": "P6/mmm", "property": "electric field gradients and quadrupole couplings", "method": {"name": "r²SCAN", "program": "dft", "known_error": "In our tests on 74 crystals, 83 quadrupole couplings of various elements lay typically 10% from the measured ones, and within 25% four times in five, though small ones can be far off."}, "notes": ["The gradients are for atoms at rest. Vzz is the tensor's principal value of largest size. A coupling is the size of eQVzz/h, for the isotope's tabulated quadrupole moment Q (Stone, IAEA, INDC(NDS)-0833, 2021). A site's number counts its element's sites in the structure's order.", "Spin–orbit coupling is left out, which can move the gradients at and beside Ta. In our tests it moved some heavy elements' by next to nothing, and Bi's in Bi₂Se₃ by over half."], "caution": "Some of these results are doubtful; see the notes after them.", "values": {"sites": {"Ta": {"Vzz_1e21_V_per_m2": 10.4, "asymmetry": 0.0, "isotope": "181Ta", "quadrupole_coupling_size_MHz": 799, "highest_NQR_line_MHz": 171}, "Nb": {"Vzz_1e21_V_per_m2": 3.98, "asymmetry": 0.0, "isotope": "93Nb", "quadrupole_coupling_size_MHz": 30.8, "highest_NQR_line_MHz": 5.14}, "Al": {"Vzz_1e21_V_per_m2": 0.78, "asymmetry": 0.0, "Vzz_axis": "along c", "isotope": "27Al", "quadrupole_coupling_size_MHz": 2.78, "highest_NQR_line_MHz": 0.833}, "B1": {"Vzz_1e21_V_per_m2": 0.08, "asymmetry": 0.0, "isotope": "11B", "quadrupole_coupling_size_MHz": 0.074, "highest_NQR_line_MHz": 0.037}, "B2": {"Vzz_1e21_V_per_m2": 0.65, "asymmetry": 0.0, "isotope": "11B", "quadrupole_coupling_size_MHz": 0.641, "highest_NQR_line_MHz": 0.321}}}, "structure": {"cell": {"a": 3.052, "c": 13.481}, "sites": [["Ta", "1a", 0, 0, 0], ["Nb", "2e", 0, 0, 0.2451], ["Al", "1b", 0, 0, 0.5], ["B", "4h", "1/3", "2/3", 0.1234], ["B", "4h", "1/3", "2/3", 0.3802]], "relaxed_in": "r²SCAN", "starting_structure": "a calculated one, made by putting other elements into a structure from the Materials Project or the Crystallography Open Database and relaxing it with the learned potential PET-OMat"}, "ground_state": {"method": "r²SCAN", "program": "dft", "energy_above_hull_meV_per_atom": 55, "magnetic_order": "none"}, "notes_on_the_results": {"notes": ["By Löwdin's projections, Al's p orbital along the axis of Vzz holds 0.41 electrons, and the two across it 0.49 each on average. These counts move charge from anions to cations, so they compare only between sites with like neighbours, and to about 0.03 electron. In our tests an imbalance of under 0.2 electron followed the gradient poorly.", "At Ta, Nb, B1 and B2, a coarser mesh of k-points may change the gradient by up to a quarter, or by 0.04 × 10²¹ V/m² where it is small."]}, "run_times": {"this_property": ["r²SCAN single point with electric field gradients (12 atoms, 2,205 k-points): 6 s on 16 vCPUs (AMD EPYC).", "r²SCAN single point with electric field gradients (12 atoms, 1,024 k-points): 12 s on 4 vCPUs (AMD EPYC).", "r²SCAN single point (12 atoms, 1,024 k-points): 14 s on 4 vCPUs (AMD EPYC).", "Together these used 3.3 vCPU-minutes."]}}